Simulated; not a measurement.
{"formula": "Zr2Co2Al", "space_group": "P4/mbm", "property": "optical response and colour of a metal", "method": {"name": "r²SCAN", "program": "dft", "known_error": "In our tests on 21 metals, its reflectance near 633 nm missed the measured one by 4 percentage points in the median, but by 19 to 28 in copper, TiN and AuAl₂, and in an earlier test by 38 in VN."}, "notes": ["The spectrum is that of independent particles, without local fields or spin–orbit coupling. The free electrons' damping isn't calculated, but taken as 0.1 eV. The transitions between bands are smeared by 0.1 eV, and their lifetimes, which would smooth peaks and dips, are left out.", "A reflectance is a flat surface's at normal incidence, and the colour is that of its mirror reflection in daylight. They and ε are means over polarisations. The film is free-standing and has that mean ε, and the sunlight is AM1.5G. The sphere is far smaller than the wavelength, and a value for a range is a mean over photon energy.", "These are the figures of the magnetic order that is given, and can change much with that order. The plasma energy and colour can be far off if the moments are false.", "The lowest plasmon is taken as the first energy at which ε₁ rises through zero with an ε₂ under 2, or under 5 if that zero is sharp. The strongest peak of energy loss can lie far higher. Over 8 eV ε₁ often grazes zero, so the plasmon can be many eV wide, and another zero could have counted. Its energy hasn't been tested against measurement.", "The remaining notes are on the crystal's structure and ground state.", "r²SCAN puts the magnetic metals Cr, Fe and Co too low in energy beside many of their compounds, so one that has been made can seem unstable, most of all where that element is among its competing phases.", "r²SCAN can give a metal moments that are too large, or that the real one lacks, and can choose the wrong order."], "caution": "The crystal's structure or ground state is in some doubt; see the notes after the results.", "values": {"unscreened_plasma_energy_of_free_electrons_eV": 2.76, "least_unscreened_plasma_energy_over_polarisations_eV": 2.52, "polarisation_of_plasmon_and_onset": "along c", "lowest_plasmon_eV": 16.38, "interband_onset_eV": null, "reflectance_percent": {"450 nm": 56, "550 nm": 56, "633 nm": 57, "650 nm": 57}, "permittivity_at_633_nm": {"ε1": 1.9, "ε2": 26}, "interband_ε2": {"0.5 eV": 79, "0.75 eV": 52, "1 eV": 35, "1.25 eV": 30, "1.5 eV": 32, "2 eV": 25, "3 eV": 19, "5 eV": 9.0}, "colour_CIELAB": {"L*": 80, "a*": 0, "b*": 0, "C*": 0}, "sunlight_absorbed_by_an_opaque_piece_percent": 41, "daylight_through_a_10_nm_film_percent": 18, "width_of_hyperbolic_range_eV": 0.0, "absorption_of_a_small_sphere_in_water_um2_per_um3": {"400 to 700 nm": 12, "700 to 1350 nm": 4.3}, "mean_interband_ε2_from_800_to_2500_nm": 42}, "structure": {"cell": {"a": 7.031, "c": 3.324}, "sites": [["Zr", "4g", 0.1792, 0.6792, 0], ["Co", "4h", 0.3808, 0.8808, 0.5], ["Al", "2b", 0, 0, 0.5]], "relaxed_in": "r²SCAN", "starting_structure": "a calculated one from the Alexandria database"}, "ground_state": {"method": "r²SCAN", "program": "dft", "energy_above_hull_meV_per_atom": 81, "magnetic_order": "antiferromagnetic"}, "notes_on_the_results": {"notes": ["The free electrons' plasma energy is 2.76 eV (2.5 across c and 3.2 along c). The plasmon is given for light polarised along c, where the crystal conducts best. That polarisation's ε₁ first rises through zero at 0.93 eV, but with an ε₂ of 34 that is too damped to count as a plasmon. The lowest zero that is sharp, or has little loss, is the plasmon at 16.38 eV.", "For light polarised along c, the ε₂ of the transitions between bands is already over 1 at 0.3 eV, the lowest energy that is looked at, so no onset is given. A clear window, in which it stays under 1 just above the plasmon, is looked for only where the plasmon lies under 5 eV.", "The absorption of a small sphere of it in water has no strong, clear peak between 0.5 and 5 eV, but rises to 57 μm² per μm³ by 5 eV. The sphere's plasmon needs ε₁ near −3.5 and a small ε₂.", "From 2.22 eV to 2.47 eV, ε₁ is negative for one polarisation and positive for another, and that is the widest of several such stretches. But to count as hyperbolic it has to be larger in size than ε₂ in both, and no such range is 0.05 eV wide. Within that stretch it comes nearest at 2.30 eV, where ε is 1.3 + 23i across c and −1.4 + 25i along c.", "The remaining notes are on the crystal's structure and ground state.", "Another structure of this formula, one from OQMD in space group Immm, lies 14 meV per atom below the crystal."]}, "run_times": {"this_property": ["r²SCAN single point with independent-particle optics (10 atoms, 500 k-points, 153 bands, k·p interpolation between the k-points, spin-polarised): 64 s on 16 vCPUs (Intel Xeon)."]}}